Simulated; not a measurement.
{"formula": "Ti5TaNb6", "space_group": "Cmmm", "property": "electric field gradients and quadrupole couplings", "method": {"name": "r²SCAN", "program": "dft", "known_error": "In our tests on 74 crystals, none a known magnet or with a U, 83 quadrupole couplings lay typically 10% from the measured ones, but small ones can be far off, and in four salts with nearly degenerate d orbitals Fe's Mössbauer splittings were mostly 1.6 to 3 times too large."}, "notes": ["The gradients are for atoms at rest. Vzz is the tensor's principal value of largest size. A coupling is the size of eQVzz/h, for the isotope's tabulated quadrupole moment Q (Stone, IAEA, INDC(NDS)-0833, 2021). A site's number counts its element's sites in the structure's order.", "Spin–orbit coupling is left out, which can move the gradients at and beside Ta. In our tests it moved some heavy elements' by next to nothing, and Bi's in Bi₂Se₃ by over half.", "The gradients are those of the magnetic state, whose order, uneven filling of the orbitals or slight distortion can give a site a gradient or an asymmetry that the structure's symmetry forbids. Where it makes a site's atoms differ, the largest is given. An NQR line leaves out the hyperfine field of that order, which would split it.", "The remaining notes are on the crystal's structure and ground state.", "r²SCAN can give a metal moments that are too large, or that the real one lacks, and can choose the wrong order."], "caution": "Some of these results are doubtful; see the notes after them.", "structure": {"cell": {"a": 4.627, "b": 14.04, "c": 6.573}, "sites": [["Ti", "2a", 0, 0, 0], ["Ti", "4i", 0, 0.3332, 0], ["Ti", "4j", 0, 0.331, 0.5], ["Ta", "2d", 0, 0, 0.5], ["Nb", "4l", 0, 0.5, 0.2521], ["Nb", "8n", 0, 0.1654, 0.2519]], "relaxed_in": "r²SCAN", "starting_structure": "a calculated one from the Alexandria database"}, "values": {"sites": {"Ti1": {"Vzz_1e21_V_per_m2": 0.27, "asymmetry": 0.07, "isotope": "49Ti", "quadrupole_coupling_size_MHz": 1.62, "highest_NQR_line_MHz": 0.347}, "Ti2": {"Vzz_1e21_V_per_m2": 0.16, "asymmetry": 0.14, "isotope": "49Ti", "quadrupole_coupling_size_MHz": 0.963, "highest_NQR_line_MHz": 0.206}, "Ti3": {"Vzz_1e21_V_per_m2": 0.31, "asymmetry": 0.07, "isotope": "49Ti", "quadrupole_coupling_size_MHz": 1.84, "highest_NQR_line_MHz": 0.393}, "Ta": {"Vzz_1e21_V_per_m2": null}, "Nb1": {"Vzz_1e21_V_per_m2": -1.11, "asymmetry": 0.64, "Vzz_axis": "along a", "isotope": "93Nb", "quadrupole_coupling_size_MHz": 8.58, "highest_NQR_line_MHz": 1.38}, "Nb2": {"Vzz_1e21_V_per_m2": -1.98, "asymmetry": 0.64, "Vzz_axis": "along its bonds to Ta and Ti", "isotope": "93Nb", "quadrupole_coupling_size_MHz": 15.3, "highest_NQR_line_MHz": 2.46}}}, "ground_state": {"method": "r²SCAN", "program": "dft", "energy_above_hull_meV_per_atom": 77, "magnetic_order": "antiferromagnetic"}, "notes_on_the_results": {"notes": ["In 10²¹ V/m², Vzz comes out as +1.51 (asymmetry 0.05) at Ta. That isn't given as a value, since it changes much with the k-points.", "By Löwdin's projections, Nb1's d orbitals hold 4.47 electrons, and dxy + dx²−y² − (dxz + dyz)/2 − dz² is −0.04, with z along the axis of Vzz; Nb2's d orbitals hold 4.50 electrons, and dxy + dx²−y² − (dxz + dyz)/2 − dz² is −0.01, with z along the axis of Vzz. These counts move charge from anions to cations, so they compare only between sites with like neighbours, and to about 0.03 electron. A positive imbalance makes Vzz more positive, but uneven p orbitals, which aren't counted, often outweigh it.", "At Ti1, Ti2 and Ti3, a coarser mesh of k-points may change the gradient by up to a quarter, or by 0.04 × 10²¹ V/m² where it is small."]}, "run_times": {"this_property": ["r²SCAN single point with electric field gradients, 2 runs (24 atoms, spin-polarised): 1.8 min (216 k-points) and 3.2 min (420 k-points) on 16 vCPUs (AMD EPYC).", "r²SCAN single point (24 atoms, 216 k-points, spin-polarised): 2.2 min on 16 vCPUs (AMD EPYC).", "Together these used 1.9 vCPU-hours."]}}